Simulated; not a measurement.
{"formula": "Ag5Au5Sn2", "space_group": "C2/m", "property": "relaxed structure and formation energy", "method": {"name": "r²SCAN", "program": "dft", "known_error": "On alloys and other crystals with few anions or none in our tests, it missed measured formation enthalpies by 0.05 eV per atom and volumes by 1.5% on average. Its competing phases and elements may have used any of our builds. Put on one zero, their energies agreed within 0.13 meV per atom in nine of ten, but about one magnetic run in fifty ended in another state."}, "notes": ["A learned potential took the relaxation's first steps, and DFT finished it. No distortion of lower symmetry was looked for, except any that an order of spins or orbitals brings, so the crystal may be unstable against one.", "The values with spin–orbit coupling rest on a further run, with no atom moved. All the others leave it out.", "The hull is built from a list of measured and predicted phases of these elements, in the same method. Most of those were relaxed by a learned potential and then loosely by DFT, which in a few left the potential's cell as it was.", "In our tests the cohesive energies of 22 transition metals missed by 0.4 eV per atom on average, and a compound carries its elements' errors in proportion.", "The states at the Fermi level are averaged over about 0.1 eV.", "A label such as Ag1 counts that element's sites, in the structure's order.", "The formation energy is relative to fcc Ag, fcc Au and grey Sn.", "Our list of phases has no other structure of this formula, so none was compared.", "r²SCAN puts grey tin, the reference for Sn, about 0.1 eV per atom too far below white tin, the metal (against the real difference in Mehl et al., arXiv:2010.07168). So a metal's formation energy can be about 0.1 eV too high for each Sn atom, as our fit to measured intermetallics also finds, with a wide scatter. That changes its energy above the hull only where elemental Sn is a competing phase."], "values": {"formation_energy_eV_per_atom": -0.037, "energy_above_hull_meV_per_atom": 52, "cohesive_energy_eV_per_atom": 3.2, "band_gap_eV": 0.0, "states_at_fermi_level_per_eV_per_atom": 0.29, "unenhanced_sommerfeld_coefficient_mJ_per_K2_per_mol_of_atoms": 0.68, "density_g_per_cm3": 13.27, "volume_Å3_per_atom": 18.37, "magnetic_order": "none", "formation_energy_with_spin_orbit_eV_per_atom": -0.033, "band_gap_with_spin_orbit_eV": 0.0, "states_at_fermi_level_with_spin_orbit_per_eV_per_atom": 0.29, "dimensions_of_bonding": 3, "is_polar": false, "nearest_neighbours_Å": {"Ag–Ag": 2.87, "Ag–Au": 2.88, "Au–Sn": 2.89, "Au–Au": 2.95}, "neighbours": {"Ag1": "2 Ag at 2.93 Å, 8 Au (4 at 2.94 and 4 at 2.95 Å) and 2 Sn at 2.96 Å [cuboctahedron]", "Ag2": "5 Ag (2 at 2.87, 1 at 2.90 and 2 at 2.91 Å), 5 Au (1 at 2.91, 2 at 2.93 and 2 at 3.01 Å) and 2 Sn at 3.05 and 3.09 Å [cuboctahedron]", "Ag3": "4 Ag (2 at 2.87, 1 at 2.90 and 1 at 2.93 Å), 6 Au at 2.88 to 3.20 Å and 2 Sn at 3.04 Å [cuboctahedron]", "Au1": "2 Au at 2.95 Å, 4 Sn at 2.97 Å and 6 Ag at 3.01 Å [cuboctahedron]", "Au2": "5 Ag (2 at 2.88, 2 at 2.94 and 1 at 3.20 Å), 3 Sn (1 at 2.89 and 2 at 2.95 Å) and 4 Au (1 at 2.96, 1 at 3.01 and 2 at 3.05 Å) [cuboctahedron]", "Au3": "7 Ag at 2.91 to 2.95 Å, 3 Au (1 at 2.95, 1 at 2.96 and 1 at 3.01 Å) and 2 Sn at 2.95 Å [cuboctahedron]", "Sn": "7 Au (1 at 2.89, 4 at 2.95 and 2 at 2.97 Å) and 5 Ag at 2.96 to 3.09 Å [cuboctahedron]"}, "lowest_mixture_of_other_formulas": [{"formula": "Ag4Au3", "space_group": "Immm", "share_of_atoms": 0.467, "formation_energy_eV_per_atom": -0.074, "structure_is_from": "Alexandria"}, {"formula": "AuSn", "space_group": "P6_3/mmc", "share_of_atoms": 0.333, "formation_energy_eV_per_atom": -0.13, "structure_is_from": "the Materials Project"}, {"formula": "Ag3Au", "space_group": "Pm-3m", "share_of_atoms": 0.2, "formation_energy_eV_per_atom": -0.059, "structure_is_from": "the Materials Project"}], "energy_above_that_mixture_meV_per_atom": 52}, "structure": {"cell": {"a": 12.888, "b": 4.119, "c": 9.392, "beta": 117.86}, "sites": [["Ag", "2a", 0, 0, 0], ["Ag", "4i", 0.172, 0, 0.5051], ["Ag", "4i", 0.2443, 0, 0.2549], ["Au", "2d", 0, 0.5, 0.5], ["Au", "4i", 0.333, 0, 0.9882], ["Au", "4i", 0.4183, 0, 0.7452], ["Sn", "4i", 0.0866, 0, 0.7583]], "relaxed_in": "r²SCAN", "before_relaxation": {"source": "a calculated one from the Alexandria database", "space_group": "C2/m", "cell": {"a": 12.982, "b": 4.244, "c": 9.296, "beta": 117.68}, "sites": [["Ag", "2a", 0, 0, 0], ["Ag", "4i", 0.1718, 0, 0.5037], ["Ag", "4i", 0.2461, 0, 0.2519], ["Au", "2d", 0, 0.5, 0.5], ["Au", "4i", 0.3341, 0, 0.9923], ["Au", "4i", 0.4163, 0, 0.7463], ["Sn", "4i", 0.0856, 0, 0.7556]]}}, "notes_on_the_results": {"notes": ["No lower state came from starting with parallel or opposed spins."]}, "run_times": {"relaxation_and_ground_state": ["The learned potential PET-MAD, first guess at the structure, which DFT may not use (12 atoms): 11 s on 4 vCPUs (AMD EPYC).", "r²SCAN single point, 3 runs (12 atoms): from 27 s (160 k-points, light settings) to 43 s (48 k-points, spin-polarised) on 4 vCPUs (Intel Xeon), summing to 99 s.", "r²SCAN single point, 9 runs: from 5 s (12 atoms, 144 k-points, spin-polarised, light settings) to 33 s (24 atoms, 80 k-points, spin-polarised, light settings) on 16 vCPUs, summing to 2.6 min.", "r²SCAN relaxation, 2 runs (12 atoms, 5 steps): 22 s (200 k-points) and 41 s (432 k-points) on 16 vCPUs (Intel Xeon).", "r²SCAN single point with band energies (12 atoms, 240 k-points, bands at 264 k-points): 16 s on 16 vCPUs (AMD EPYC).", "r²SCAN single point with density of states (12 atoms, 108 k-points, 864-point k-mesh for the density of states): 21 s on 16 vCPUs (Intel Xeon).", "r²SCAN+SOC single point with density of states (12 atoms, 108 k-points, 864-point k-mesh for the density of states): 98 s on 16 vCPUs (Intel Xeon).", "Together these used 1.7 vCPU-hours."]}}